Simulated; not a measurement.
{"formula": "Sr2NiIrIn4", "space_group": "Amm2", "property": "relaxed structure and formation energy", "method": {"name": "r²SCAN", "program": "dft", "known_error": "On alloys and other crystals with few anions or none in our tests, it missed measured formation enthalpies by 0.05 eV per atom and volumes by 1.5% on average. Its competing phases and elements may have used any of our builds. Put on one zero, their energies agreed within 0.13 meV per atom in nine of ten, but about one magnetic run in fifty ended in another state."}, "notes": ["A learned potential took the relaxation's first steps, and DFT finished it. No distortion of lower symmetry was looked for, except any that an order of spins or orbitals brings, so the crystal may be unstable against one.", "The values with spin–orbit coupling rest on a further run, with no atom moved. All the others leave it out.", "The hull is built from a list of measured and predicted phases of these elements, in the same method. Most of those were relaxed by a learned potential and then loosely by DFT, which in a few left the potential's cell as it was.", "In our tests the cohesive energies of 22 transition metals missed by 0.4 eV per atom on average, and a compound carries its elements' errors in proportion.", "The states at the Fermi level are averaged over about 0.1 eV.", "A label such as Sr1 counts that element's sites, in the structure's order.", "Our list of phases has no other structure of this formula, so none was compared."], "values": {"formation_energy_eV_per_atom": -0.465, "energy_above_hull_meV_per_atom": 31, "cohesive_energy_eV_per_atom": 3.58, "band_gap_eV": 0.0, "states_at_fermi_level_per_eV_per_atom": 0.47, "unenhanced_sommerfeld_coefficient_mJ_per_K2_per_mol_of_atoms": 1.12, "density_g_per_cm3": 7.7, "volume_Å3_per_atom": 23.87, "magnetic_order": "none", "formation_energy_with_spin_orbit_eV_per_atom": -0.462, "band_gap_with_spin_orbit_eV": 0.0, "states_at_fermi_level_with_spin_orbit_per_eV_per_atom": 0.48, "dimensions_of_bonding": 3, "is_polar": true, "nearest_neighbours_Å": {"Ni–In": 2.7, "Ir–In": 2.78, "Sr–Ni": 3.04, "Sr–Ir": 3.08}, "neighbours": {"Sr1": "3 Ni (1 at 3.04 and 2 at 3.33 Å) and 10 In (4 at 3.42, 2 at 3.51 and 4 at 3.56 Å)", "Sr2": "3 Ir (1 at 3.08 and 2 at 3.31 Å) and 10 In (4 at 3.46, 2 at 3.50 and 4 at 3.63 Å)", "Ni": "6 In (2 at 2.70 and 4 at 2.74 Å) and 3 Sr (1 at 3.04 and 2 at 3.33 Å)", "Ir": "6 In at 2.78 Å and 3 Sr (1 at 3.08 and 2 at 3.31 Å)", "In1": "2 Ni at 2.74 Å, 1 Ir at 2.78 Å, 3 In (1 at 2.98 and 2 at 3.09 Å) and 5 Sr (2 at 3.46, 1 at 3.51 and 2 at 3.56 Å)", "In2": "1 Ni at 2.70 Å, 2 Ir at 2.78 Å, 3 In (2 at 3.09 and 1 at 3.15 Å) and 5 Sr (2 at 3.42, 1 at 3.50 and 2 at 3.63 Å)"}, "lowest_mixture_of_other_formulas": [{"formula": "SrIrIn2", "space_group": "Cmcm", "share_of_atoms": 0.5, "formation_energy_eV_per_atom": -0.525, "structure_is_from": "the Materials Project"}, {"formula": "SrIn2", "space_group": "P6_3/mmc", "share_of_atoms": 0.375, "formation_energy_eV_per_atom": -0.621, "structure_is_from": "the Materials Project"}, {"formula": "Ni", "share_of_atoms": 0.125}], "energy_above_that_mixture_meV_per_atom": 31}, "structure": {"cell": {"a": 7.841, "b": 4.391, "c": 11.092}, "sites": [["Sr", "2a", 0, 0, 0], ["Sr", "2b", 0.5, 0, 0.1119], ["Ni", "2a", 0, 0, 0.2741], ["Ir", "2b", 0.5, 0, 0.8347], ["In", "4c", 0.1902, 0, 0.7134], ["In", "4c", 0.2993, 0, 0.3935]], "relaxed_in": "r²SCAN", "before_relaxation": {"source": "a calculated one from the Open Quantum Materials Database", "space_group": "Amm2", "cell": {"a": 7.947, "b": 4.429, "c": 11.056}, "sites": [["Sr", "2a", 0, 0, 0], ["Sr", "2b", 0.5, 0, 0.1177], ["Ni", "2a", 0, 0, 0.2769], ["Ir", "2b", 0.5, 0, 0.838], ["In", "4c", 0.1911, 0, 0.713], ["In", "4c", 0.2996, 0, 0.4005]]}}, "notes_on_the_results": {"notes": ["The formation energy is relative to fcc Sr (ferromagnetic in r²SCAN, unlike the real metal; the moments lower that metal by about 8 meV per Sr atom), ferromagnetic fcc Ni, fcc Ir and tetragonal In.", "No moments survive from a start with parallel spins."]}, "run_times": {"relaxation_and_ground_state": ["The learned potential PET-OMat, first guess at the structure, which DFT may not use (8 atoms): 10 s on 4 vCPUs (AMD EPYC).", "r²SCAN single point, 4 runs (8 atoms): from 13 s (192 k-points, light settings) to 43 s (540 k-points) on 4 vCPUs (AMD EPYC), summing to 97 s.", "r²SCAN relaxation, 2 runs (8 atoms, 5 steps): 14 s (240 k-points) and 20 s (540 k-points) on 16 vCPUs (AMD EPYC).", "r²SCAN single point with band energies (8 atoms, 240 k-points, bands at 217 k-points): 17 s on 16 vCPUs (AMD EPYC).", "r²SCAN single point with density of states (8 atoms, 108 k-points, 864-point k-mesh for the density of states): 36 s on 4 vCPUs (AMD EPYC).", "r²SCAN+SOC single point with density of states (8 atoms, 108 k-points, 864-point k-mesh for the density of states): 45 s on 16 vCPUs (AMD EPYC).", "Together these used 35 vCPU-minutes."]}}